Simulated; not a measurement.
{"formula": "RbAu(SeO4)2", "space_group": "C2/m", "property": "band gap", "method": {"name": "HSE06, without phonons or spin–orbit coupling, but for the values that name the coupling", "program": "dft", "known_error": "In our one test on a compound with trivalent Cu, Ag or Au, the mixed-valent AgO, HSE06's gap was a few tenths of an eV narrower than the measured one, though it often overstates other metals' gaps between d levels."}, "notes": ["If this gap lies between the filled and the empty d levels of Au, excitations within that shell can absorb light far below it.", "HSE06's band edges were sought on its k-mesh, at points where the ground state's bands lie at or near their edges, and where its own levels pointed to a narrower gap. So a place that symmetry doesn't fix is usually taken from those bands, and is only rough.", "The change that spin–orbit coupling makes to the gap is from HSE06 made self-consistent with it.", "Coordinates of k are in the reciprocal axes of the conventional cell."], "structure": {"cell": {"a": 10.772, "b": 5.27, "c": 7.485, "beta": 116.6}, "sites": [["Rb", "2a", 0, 0, 0], ["Au", "2d", 0, 0.5, 0.5], ["Se", "4i", 0.1991, 0, 0.6552], ["O", "4i", 0.1739, 0, 0.4264], ["O", "4i", 0.3557, 0, 0.8302], ["O", "8j", 0.117, 0.2486, 0.7062]], "relaxed_in": "r²SCAN", "starting_structure": "a measured one from the Crystallography Open Database"}, "values": {"band_gap_eV": 3.19, "gap_type": "direct", "valence_top_at": "near k = (0.02, 0.5, −0.47)", "conduction_bottom_at": "near k = (0.02, 0.5, −0.47)", "least_direct_gap_eV": 3.19, "band_gap_with_spin_orbit_eV": 3.27, "least_direct_gap_with_spin_orbit_eV": 3.27}, "ground_state": {"method": "r²SCAN", "program": "dft", "energy_above_hull_meV_per_atom": 0, "band_gap_eV": 1.88, "band_gap_with_spin_orbit_eV": 1.93, "magnetic_order": "none"}, "notes_on_the_results": {"notes": ["The valence bands are as high at the zone-boundary point k = (0.5, 0.5, 0), to within 0.01 eV.", "In hindsight, the test on AgO probably shows no error of HSE06's."]}, "run_times": {"this_property": ["HSE06 single point with band energies, 2 runs (12 atoms): 15 s (30 k-points, bands at 2 k-points) and 26 s (60 k-points, bands at 6 k-points) on 16 vCPUs (AMD EPYC).", "HSE06+SOC single point with band energies (12 atoms, 30 k-points, bands at 2 k-points): 99 s on 16 vCPUs (AMD EPYC).", "Together these used 37 vCPU-minutes."]}}